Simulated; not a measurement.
{"formula": "Ni6ZnGe", "space_group": "P-6m2", "property": "relaxed structure and formation energy", "method": {"name": "r²SCAN", "program": "dft", "known_error": "On magnetic metals in our tests, it missed measured formation enthalpies by 0.08 eV per atom and volumes by 2% on average. Its competing phases and elements may have used any of our builds. Put on one zero, their energies agreed within 0.13 meV per atom in nine of ten, but about one magnetic run in fifty ended in another state."}, "notes": ["A learned potential took the relaxation's first steps, and DFT finished it. No distortion of lower symmetry was looked for, except any that an order of spins or orbitals brings, so the crystal may be unstable against one.", "The hull is built from a list of measured and predicted phases of these elements, in the same method. Most of those were relaxed by a learned potential and then loosely by DFT, which in a few left the potential's cell as it was.", "In our tests the cohesive energies of 22 transition metals missed by 0.4 eV per atom on average, and a compound carries its elements' errors in proportion.", "The states at the Fermi level are averaged over about 0.1 eV.", "A label such as Ni1 counts that element's sites, in the structure's order.", "The formation energy is relative to ferromagnetic fcc Ni, hcp Zn and diamond Ge.", "Our list of phases has no other structure of this formula, so none was compared."], "caution": "Some of these results are doubtful; see the notes after them.", "structure": {"cell": {"a": 5.026, "c": 4.034}, "sites": [["Ni", "3j", 0.5023, 0.4977, 0], ["Ni", "3k", 0.8315, 0.1685, 0.5], ["Zn", "1a", 0, 0, 0], ["Ge", "1d", "1/3", "2/3", 0.5]], "relaxed_in": "r²SCAN", "before_relaxation": {"source": "a calculated one from the Alexandria database", "space_group": "P-6m2", "cell": {"a": 5.084, "c": 4.088}, "sites": [["Ni", "3j", 0.5021, 0.4979, 0], ["Ni", "3k", 0.8315, 0.1685, 0.5], ["Zn", "1a", 0, 0, 0], ["Ge", "1d", "1/3", "2/3", 0.5]]}}, "values": {"formation_energy_eV_per_atom": -0.164, "energy_above_hull_meV_per_atom": 22, "cohesive_energy_eV_per_atom": 4.32, "band_gap_eV": 0.0, "states_at_fermi_level_per_eV_per_atom": 0.71, "unenhanced_sommerfeld_coefficient_mJ_per_K2_per_mol_of_atoms": 1.68, "density_g_per_cm3": 9.22, "volume_Å3_per_atom": 11.03, "magnetic_order": "antiferromagnetic", "kind_of_order_is_decided_in_this_method": false, "net_moment_μB_per_formula_unit": 0.0, "dimensions_of_bonding": 3, "is_polar": false, "nearest_neighbours_Å": {"Ni–Ni": 2.47, "Ni–Zn": 2.49, "Ni–Ge": 2.5}, "neighbours": {"Ni1": "8 Ni (4 at 2.47, 2 at 2.48 and 2 at 2.55 Å), 2 Ge at 2.50 Å and 2 Zn at 2.51 Å [anticuboctahedron]", "Ni2": "8 Ni (4 at 2.47, 2 at 2.48 and 2 at 2.54 Å), 2 Zn at 2.49 Å and 2 Ge at 2.51 Å [anticuboctahedron]", "Zn": "12 Ni (6 at 2.49 and 6 at 2.51 Å) [anticuboctahedron]", "Ge": "12 Ni (6 at 2.50 and 6 at 2.51 Å) [anticuboctahedron]"}, "shortest_distances_of_other_pairs_Å": {"Zn–Ge": 3.53}, "lowest_mixture_of_other_formulas": [{"formula": "Ni3Ge", "space_group": "Pm-3m", "share_of_atoms": 0.5, "formation_energy_eV_per_atom": -0.244, "structure_is_from": "the Materials Project"}, {"formula": "NiZn", "space_group": "P4/mmm", "share_of_atoms": 0.25, "formation_energy_eV_per_atom": -0.254, "structure_is_from": "the Materials Project"}, {"formula": "Ni", "share_of_atoms": 0.25}], "energy_above_that_mixture_meV_per_atom": 22}, "notes_on_the_results": {"notes": ["The magnetic order is undecided, since the lowest states are too close to rank with confidence. DFT often gives a metal weak moments that the real one lacks, so this one's may not be real.", "In its magnetic order, a distortion strains the crystal by up to 0.3%, which is averaged out in the structure that is given."]}, "run_times": {"relaxation_and_ground_state": ["The learned potential PET-OMat, first guess at the structure, which DFT may not use (8 atoms): 12 s on 4 vCPUs (AMD EPYC).", "r²SCAN single point, 10 runs (8 atoms): from 9 s (640 k-points, light settings) to 39 s (640 k-points, spin-polarised, light settings) on 4 vCPUs (AMD EPYC), summing to 4.8 min.", "r²SCAN single point, 6 runs (spin-polarised): from 13 s (16 atoms, 320 k-points, light settings) to 75 s (16 atoms, 384 k-points, light settings) on 16 vCPUs (AMD EPYC), summing to 3.1 min.", "r²SCAN relaxation, 2 runs (spin-polarised): 15 s (8 atoms, 576 k-points, 6 steps) and 27 s (16 atoms, 210 k-points, 4 steps) on 16 vCPUs (AMD EPYC).", "r²SCAN single point, 2 runs (8 atoms, 640 k-points, spin-polarised, light settings): 81 s to 3.9 min each on 4 vCPUs (AMD EPYC).", "r²SCAN single point (8 atoms, 640 k-points, spin-polarised, light settings): 2.1 min on 16 vCPUs (AMD EPYC).", "r²SCAN single point with band energies (16 atoms, 600 k-points, bands at 236 k-points, spin-polarised): 86 s on 16 vCPUs (AMD EPYC).", "Together these used 2.6 vCPU-hours."]}}